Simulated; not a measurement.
{"formula": "SrSnVF6", "space_group": "P-31c", "property": "magnetocrystalline anisotropy and orbital moments", "method": {"name": "r²SCAN with spin–orbit coupling, in the projected form, by second variation", "program": "dft", "known_error": "On insulators with first-row d³ or high-spin d⁵ ions in our tests, it missed the measured anisotropy by up to 0.35 meV per magnetic atom. On eight of those in the DFT code, second variation missed by up to 0.13 meV, which was half of that crystal's measured value, and gave the wrong sign for one with a tiny anisotropy. r²SCAN has no unique form for spins that can tilt. On 60 random magnets with small cells, in the DFT code but with older PAW data and coarser k-meshes, the spin–orbit part in its multicollinear form, which we trust less, differed from the projected form's by a median of 21%, and had the other sign for 6. In the projected form, second variation came within 10% of self-consistent runs for 56 of the 58 of those that had both."}, "notes": ["These values belong to the calculated collinear order, which may well not be the real one, and another order would have others.", "The anisotropy is for 0 K, and includes the dipolar energy. We haven't tested the orbital moments against measurements.", "The remaining notes are on the crystal's structure and ground state.", "In our tests on five chlorides and bromides, the gap in r²SCAN with a U was up to 1.5 eV too narrow. We have tested no fluoride, whose gap may be several eV too narrow.", "r²SCAN+U can choose the wrong magnetic order, or give one to a crystal that really has none."], "caution": "Some of these results are doubtful; see the notes after them.", "values": {"anisotropy_constant_MJ_per_m3": 0.009, "anisotropy_energy_meV_per_magnetic_atom": 0.0081, "easy_axis": "c", "direction_is_clear_of_the_known_error": false, "spin_magnetisation_T": 0.24, "orbital_moments_μB": {"spins along c": {"V": -0.029}, "spins along [1 −1 0]": {"V": -0.028}}}, "structure": {"cell": {"a": 6.027, "c": 9.13}, "sites": [["Sr", "2c", "1/3", "2/3", 0.25], ["Sn", "2b", 0, 0, 0], ["V", "2d", "2/3", "1/3", 0.25], ["F", "12i", 0.0412, 0.3671, 0.6297]], "relaxed_in": "r²SCAN+U (U = 1 eV on V)", "starting_structure": "a calculated one from the Alexandria database"}, "ground_state": {"method": "r²SCAN+U", "program": "dft", "energy_above_hull_meV_per_atom": 162, "magnetic_order": "ferromagnetic", "kind_of_order_is_decided_in_this_method": false}, "notes_on_the_results": {"notes": ["Spin–orbit coupling is added to the collinear state by second variation. In r²SCAN the spin moments within atomic spheres are V 2.26 μB. This calculation leaves out the U, so its moments and gap differ from the ground state's. Without spin–orbit coupling, and on a rough k-mesh, the gap is about 1.0 eV.", "The easy axis comes out as c. Spins at right angles to it, along [1 −1 0], cost 0.0081 meV per magnetic atom more, so K = 0.0090 MJ/m³. K is less than semilocal functionals usually miss by in an insulator, so which direction is easier isn't settled.", "In meV per magnetic atom, the energy along [1 −1 0] less that along c is made of +0.0084 from spin–orbit coupling in second variation and −0.0003 from the dipolar fields between the atoms (without a sample's shape). Half the change in each element's spin–orbit energy is Sr −0.0001, Sn −0.0125, V +0.0194, F +0.0008. That splits what two elements cause together equally between them, and would add up to the first part if second order were exact.", "Orbital moments are means over a site's atoms, projected on orthogonalised (Löwdin) atomic orbitals, in second variation, and positive where parallel to the atom's spin.", "The anisotropy field 2|K|/M would be 0.093 T and the hardness 0.44, but no field, magnetic hardness or energy product is given as a value, since K's sign isn't settled.", "The dipolar part is summed over the spin density of the run without spin–orbit coupling. It leaves out each atom's field on itself, taking an atom to be all the points that lie nearest to it. With touching spheres as the atoms, it would be +0.0051 meV per magnetic atom, in place of −0.0003.", "In its projected form, r²SCAN sees the spin density only along the direction that is being tested, so a tilt of the spins away from that direction has no exchange field.", "The finest k-mesh has 384 points, with a smearing of 0.05 eV. The directions are compared by their free energies at that smearing. The PAW data and the cutoff, of 627 eV, are the defaults of the DFT code.", "The remaining notes are on the crystal's structure and ground state.", "The magnetic order is undecided, since the lowest states are too close to rank with confidence."]}, "run_times": {"this_property": ["r²SCAN single point (18 atoms, 48 k-points, spin-polarised): 49 s on 4 vCPUs (Intel Xeon).", "NumPy and SciPy, dipolar sum over the spin density: 48 s on 4 vCPUs (Intel Xeon).", "r²SCAN single point with force-theorem magnetic anisotropy, continued from the converged state (18 atoms, 48 k-points, 384-point k-mesh for the non-self-consistent bands, spin-polarised): 7.0 min on 4 vCPUs (Intel Xeon).", "Together these used 35 vCPU-minutes."]}}